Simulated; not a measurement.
{"formula": "Ba3Sr4Ca", "space_group": "Immm", "property": "electric field gradients and quadrupole couplings", "method": {"name": "r²SCAN", "program": "dft", "known_error": "In our tests on 74 crystals, none a known magnet or with a U, 83 quadrupole couplings lay typically 10% from the measured ones, but small ones can be far off, and in four salts with nearly degenerate d orbitals Fe's Mössbauer splittings were mostly 1.6 to 3 times too large."}, "notes": ["The gradients are for atoms at rest. Vzz is the tensor's principal value of largest size. A coupling is the size of eQVzz/h, for the isotope's tabulated quadrupole moment Q (Stone, IAEA, INDC(NDS)-0833, 2021). A site's number counts its element's sites in the structure's order.", "The gradients are those of the magnetic state, whose order, uneven filling of the orbitals or slight distortion can give a site a gradient or an asymmetry that the structure's symmetry forbids. Where it makes a site's atoms differ, the largest is given. An NQR line leaves out the hyperfine field of that order, which would split it."], "caution": "Some of these results are doubtful; see the notes after them.", "values": {"sites": {"Ba1": {"Vzz_1e21_V_per_m2": 0.9, "asymmetry": 0.65, "Vzz_axis": "along c", "isotope": "137Ba", "quadrupole_coupling_size_MHz": 5.15, "highest_NQR_line_MHz": 2.75}, "Ba2": {"Vzz_1e21_V_per_m2": 1.45, "asymmetry": 0.25, "Vzz_axis": "along b", "isotope": "137Ba", "quadrupole_coupling_size_MHz": 8.27, "highest_NQR_line_MHz": 4.18}, "Sr1": {"Vzz_1e21_V_per_m2": 0.2, "asymmetry": 0.13, "isotope": "87Sr", "quadrupole_coupling_size_MHz": 1.45, "highest_NQR_line_MHz": 0.242}, "Sr2": {"Vzz_1e21_V_per_m2": 1.16, "asymmetry": 0.09, "isotope": "87Sr", "quadrupole_coupling_size_MHz": 8.53, "highest_NQR_line_MHz": 1.42}, "Ca": {"Vzz_1e21_V_per_m2": -0.16, "asymmetry": 0.17, "isotope": "43Ca", "quadrupole_coupling_size_MHz": 0.157, "highest_NQR_line_MHz": 0.033}}}, "structure": {"cell": {"a": 4.885, "b": 6.902, "c": 27.792}, "sites": [["Ba", "2a", 0, 0, 0], ["Ba", "4j", 0.5, 0, 0.3787], ["Sr", "4i", 0, 0, 0.2508], ["Sr", "4j", 0.5, 0, 0.128], ["Ca", "2c", 0.5, 0.5, 0]], "relaxed_in": "r²SCAN", "starting_structure": "a calculated one from the Alexandria database"}, "ground_state": {"method": "r²SCAN", "program": "dft", "energy_above_hull_meV_per_atom": 6, "magnetic_order": "ferromagnetic", "kind_of_order_is_decided_in_this_method": false}, "notes_on_the_results": {"notes": ["At Sr1, Sr2 and Ca, a coarser mesh of k-points may change the gradient by up to a quarter, or by 0.04 × 10²¹ V/m² where it is small.", "The remaining notes are on the crystal's structure and ground state.", "The magnetic order is undecided, since no order with opposed spins was tried. DFT often gives a metal weak moments that the real one lacks, so this one's may not be real."]}, "run_times": {"this_property": ["r²SCAN single point with electric field gradients, 2 runs (8 atoms, spin-polarised): 12 min (405 k-points) and 21 min (960 k-points) on 16 vCPUs (AMD EPYC)."]}}